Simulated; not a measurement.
{"formula": "ZnSiP2", "space_group": "I-42d", "property": "the elastic constants, and the bulk, shear and Young's moduli", "method": {"name": "small strains, starting from the crystal as relaxed in SCAN", "program": "VASP 6.6.1", "run_in": "SCAN", "as_run": ["VASP strained the relaxed crystal, in SCAN."], "in_general": "The cell is strained slightly along each independent direction, its atoms are relaxed, and the elastic constants are read from the stresses, in the ground state's own method and magnetic order. The moduli are Hill's means for a dense polycrystal at 0 K. They say how a perfect crystal gives at first, and nothing of when it yields or breaks. Our DFT code, VASP or ABINIT gives the forces and stresses, and our own scripts fit the constants to them. Outside our DFT code they also relax the atoms, and they correct VASP's stress for its cutoff."}, "notes": ["VASP strained the relaxed crystal, in SCAN."], "structure": {"cell": {"a": 5.36, "c": 10.44}, "sites": [["Zn", "4a", 0, 0, 0], ["Si", "4b", 0, 0, 0.5], ["P", "8d", 0.2664, 0.25, 0.125]], "relaxed_in": "SCAN", "starting_structure": "a calculated one from the Open Quantum Materials Database"}, "values": {"bulk_modulus_in_GPa": 96, "shear_modulus_in_GPa": 61, "Young's_modulus_in_GPa": 152}, "notes_on_the_results": {"notes": ["Elastic constants in GPa (atoms relaxed under strains of about 1%, x along a and y in the plane of a and b): C₁₁ = 153, C₁₂ = 63.6, C₁₃ = 69.7, C₃₃ = 153, C₄₄ = 79.3, C₆₆ = 76.6.", "A polycrystal, by Hill's mean: bulk modulus 96.0 GPa, shear modulus 61.3 GPa, Young's modulus 152 GPa, Poisson's ratio 0.24."]}, "run_times": {"this_calculation": ["The learned potential PET-OMat, finite-difference Hessian to precondition DFT's relaxation, 4 runs (8 atoms): 10 to 12 s each on 4 vCPUs (Intel Xeon), summing to 44 s.", "VASP, SCAN relaxation in a fixed cell for the elastic constants, 4 runs (8 atoms, 147 k-points): from 4.0 min (3 steps) to 5.2 min (4 steps) on 16 vCPUs, summing to 18 min.", "Together these used 5.0 vCPU-hours."]}}